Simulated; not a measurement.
{"formula": "BiSbTe2S", "space_group": "R3m", "property": "one free layer's structure and bands, and the energy to peel it off the crystal", "method": {"name": "r²SCAN+rVV10, with HSE06 for the gap that is marked so", "program": "dft", "known_error": "In our tests its exfoliation energies lay within the wide scatter of measurements for three crystals and 35% under the one measurement for a fourth, the gaps of 11 monolayers were on average a fifth narrower than tunnelling spectra give on a substrate (which itself narrows them), and the ionisation energies of three dichalcogenides were within 0.15 eV of the usual values on a substrate, so that with the narrow gaps their affinities came out 0.4 to 0.6 eV too large, while wide-gap BN's ionisation energy was 1.5 eV too small. Those tests were all without HSE06."}, "notes": ["The layer is polar, so its ionisation energies and affinities are for its lower face and then its upper one, by the heights in its structure.", "The layer's other figures leave out spin–orbit coupling.", "The shortest contact between the crystal's layers is Te–Te.", "The layer was relaxed with about 14 Å of vacuum between its images, keeping its symmetry, and wasn't tested for distortions or unstable vibrations. Its cell is converged to about 0.3% by its stress, with any steps made between relaxations in fixed cells.", "The space group and the ground state are the bulk crystal's, as are the sizes of the errors in the later notes, though their warnings about the method hold for the layer too.", "The remaining notes are on the crystal's structure and ground state.", "The ground state's two gaps alone don't show whether spin–orbit coupling has inverted the bands.", "Without spin–orbit coupling, the gap in r²SCAN+rVV10 of a compound of Pb, Bi or Po can be far wider than the real one, as it is in PbTe and Bi₂Te₃.", "With spin–orbit coupling a gap in r²SCAN+rVV10 is usually too narrow, unless the bands are inverted, so it needn't be nearer the real one than the gap without."], "caution": "Some of these results are doubtful; see the notes after them.", "values": {"exfoliation_energy_meV_per_Å2": 19.1, "exfoliation_energy_meV_per_atom": 59, "layer_band_gap_eV": 1.05, "layer_gap_is_direct": false, "layer_least_direct_gap_eV": 1.31, "layer_valence_top_at": "a point 0.2 of the way from Γ to K", "layer_conduction_bottom_at": "Γ", "layer_band_gap_hse06_eV": 1.26, "layer_band_gap_with_spin_orbit_eV": 0.52, "layer_ionisation_energy_eV": [5.34, 5.47], "layer_electron_affinity_eV": [4.3, 4.42], "layer_step_in_vacuum_level_eV": 0.13, "layer_magnetic_order": "none", "layer_thickness_between_outermost_nuclei_Å": 6.94, "layer_strain_when_freed_percent": -0.3, "layer_spacing_in_the_crystal_Å": 10.1, "shortest_contact_between_layers_Å": 4.0}, "structure": {"free_layer": {"layer_group_in_its_standard_setting": "p3m1", "cell": {"a": 4.195, "b": 4.195, "gamma": 120.0}, "columns": ["element", "x", "y", "height_Å"], "atoms": [["Bi", 0.0, 0.0, 1.67], ["Sb", 0.3333, 0.6667, -1.749], ["Te", 0.0, 0.0, -3.47], ["Te", 0.3333, 0.6667, 3.47], ["S", 0.6667, 0.3333, -0.091]], "relaxed_in": "r²SCAN+rVV10"}, "bulk_crystal": {"cell": {"a": 4.206, "c": 30.29}, "sites": [["Bi", "3a", 0, 0, 0], ["Sb", "3a", 0, 0, 0.2211], ["Te", "3a", 0, 0, 0.3928], ["Te", "3a", 0, 0, 0.8311], ["S", "3a", 0, 0, 0.6092]], "relaxed_in": "r²SCAN+rVV10", "starting_structure": "a calculated one, made by putting other elements into a structure from the Materials Project or the Crystallography Open Database and relaxing it with the learned potential PET-OMat"}}, "ground_state": {"method": "r²SCAN+rVV10", "program": "dft", "energy_above_hull_meV_per_atom": 5, "magnetic_order": "none"}, "notes_on_the_results": {"notes": ["Where the edges lie is less sure than the gap, since other valleys may come close.", "In HSE06, by the DFT code, at the same positions and without spin–orbit coupling or a dipole correction, the layer's gap is 1.26 eV, indirect by 0.28 eV. The crystal's gap in HSE06 is 0.64 eV.", "In the DFT code's r²SCAN+rVV10, with no dipole correction, the layer's gap is 0.52 eV with spin–orbit coupling and 1.05 eV without. The gaps alone don't show whether it has inverted the bands.", "The remaining notes are on the crystal's structure and ground state.", "The crystal's relaxation moved far from the starting structure."]}, "run_times": {"this_property": ["r²SCAN+rVV10 single point, 8 runs (5 atoms): from 6 s (64 k-points, cell with vacuum) to 21 s (256 k-points) on 4 vCPUs (AMD EPYC), summing to 97 s.", "r²SCAN+rVV10 relaxation in a fixed cell, 3 runs (5 atoms, 64 k-points, cell with vacuum, 5 steps): 11 to 19 s each on 4 vCPUs (AMD EPYC), summing to 43 s.", "r²SCAN+rVV10 single point with band energies, 8 runs (5 atoms, 36 k-points, cell with vacuum): from 11 s (bands at 15 k-points) to 26 s (bands at 61 k-points) on 4 vCPUs (AMD EPYC), summing to 2.2 min.", "HSE06 single point with band energies, 2 runs (5 atoms): 18 s (100 k-points, bands at 4 k-points) and 49 s (98 k-points, bands at 5 k-points, cell with vacuum) on 16 vCPUs (AMD EPYC).", "r²SCAN+rVV10+SOC single point with band energies, 2 runs (5 atoms, 25 k-points, cell with vacuum): 9 s (with a search for the band edges over many further k-points) and 10 s (bands at 11 k-points) on 16 vCPUs (AMD EPYC).", "Together these used 41 vCPU-minutes."]}}